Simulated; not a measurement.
{"formula": "BaAuZn2P", "space_group": "I4mm", "property": "Mössbauer parameters", "of": {"nucleus": "197Au"}, "method": {"name": "r²SCAN", "program": "dft", "known_error": "Those of linear gold(I) were 11 to 38% too small, and those of square-planar gold(III) up to 1.9 mm/s off, most of all where the measured one is near zero."}, "notes": ["Spin–orbit coupling is left out, which can move the gradients at and beside Au. In our tests it moved some heavy elements' by next to nothing, and Bi's in Bi₂Se₃ by over half.", "The line was fitted to shifts from −1.47 to +2.45 mm/s, so one outside that range may be further off."], "structure": {"cell": {"a": 4.353, "c": 11.256}, "sites": [["Ba", "2a", 0, 0, 0], ["Au", "2a", 0, 0, 0.3679], ["Zn", "4b", 0, 0.5, 0.2426], ["P", "2a", 0, 0, 0.6052]], "relaxed_in": "r²SCAN", "starting_structure": "a calculated one from the Open Quantum Materials Database"}, "values": {"sites": {"Au": {"isomer_shift_mm_per_s": null, "quadrupole_splitting_mm_per_s": -1.05, "Vzz_1e21_V_per_m2": -9.94, "asymmetry": 0, "Vzz_axis": "along c (towards a neighbouring P)"}}}, "ground_state": {"method": "r²SCAN", "program": "dft", "energy_above_hull_meV_per_atom": 79, "magnetic_order": "none"}, "notes_on_the_results": {"notes": ["The parameters are for atoms at rest. Velocities are for the γ ray of 77.3 keV. The splitting has the sign of eQVzz, for the ground level's tabulated quadrupole moment Q of +547 mb (Stone, IAEA, INDC(NDS)-0833, 2021).", "At Au the isomer shift comes out as +4.04 mm/s.", "By Löwdin's projections in the DFT code, Au's d orbitals hold 9.71 electrons, and dxy + dx²−y² − (dxz + dyz)/2 − dz² is +0.01, with z along the axis of Vzz. These counts move charge from anions to cations, so they compare only between sites with like neighbours, and to about 0.03 electron. A positive imbalance makes Vzz more positive, but uneven p orbitals, which aren't counted, often outweigh it.", "The isomer shift is against a source in Pt, from the density at the nucleus by a straight line that is fitted to the measured shifts of 12 sites. It misses those by nearly a fifth of their range, so the shift isn't given as a value."]}, "run_times": {"this_property": ["r²SCAN single point with electric field gradients (5 atoms, 4,000 k-points): 87 s on 4 vCPUs (Intel Xeon).", "r²SCAN single point with electric field gradients on a coarser k-mesh as a check (5 atoms, 1,728 k-points): 28 s on 4 vCPUs (Intel Xeon).", "r²SCAN single point (5 atoms, 864 k-points): 20 s on 4 vCPUs (AMD EPYC).", "Together these used 9.0 vCPU-minutes."]}}